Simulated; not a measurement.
{"formula": "YAu6In", "space_group": "Pmm2", "property": "optical response and colour of a metal", "method": {"name": "r²SCAN", "program": "dft", "known_error": "In our tests on 21 metals, its reflectance near 633 nm missed the measured one by 4 percentage points in the median, but by 19 to 28 in copper, TiN and AuAl₂, and in an earlier test by 38 in VN."}, "notes": ["The spectrum is that of independent particles, without local fields or spin–orbit coupling. The free electrons' damping isn't calculated, but taken as 0.1 eV. The transitions between bands are smeared by 0.1 eV, and their lifetimes, which would smooth peaks and dips, are left out.", "A reflectance is a flat surface's at normal incidence, and the colour is that of its mirror reflection in daylight. They and ε are means over polarisations. The film is free-standing and has that mean ε, and the sunlight is AM1.5G. The sphere is far smaller than the wavelength, and a value for a range is a mean over photon energy.", "r²SCAN puts the filled d bands of Au too high, so any transitions from them begin too low, in a true metal by some tenths of an eV.", "The lowest plasmon is taken as the first energy at which ε₁ rises through zero with an ε₂ under 2, or under 5 if that zero is sharp."], "values": {"unscreened_plasma_energy_of_free_electrons_eV": 5.22, "least_unscreened_plasma_energy_over_polarisations_eV": 5.0, "polarisation_of_plasmon_and_onset": "along a", "lowest_plasmon_eV": null, "interband_onset_eV": null, "reflectance_percent": {"450 nm": 55, "550 nm": 66, "633 nm": 69, "650 nm": 69}, "permittivity_at_633_nm": {"ε1": -13, "ε2": 18}, "interband_ε2": {"0.5 eV": 63, "0.75 eV": 67, "1 eV": 51, "1.25 eV": 39, "1.5 eV": 31, "2 eV": 17, "3 eV": 8.8, "5 eV": 6.1}, "plasmonic_quality_−ε1/ε2_at_633_nm": 0.71, "colour_CIELAB": {"L*": 85, "a*": 0, "b*": 9, "C*": 9}, "sunlight_absorbed_by_an_opaque_piece_percent": 32, "daylight_through_a_10_nm_film_percent": 28, "width_of_hyperbolic_range_eV": 0.0, "absorption_of_a_small_sphere_in_water_um2_per_um3": {"400 to 700 nm": 20, "700 to 1350 nm": 3.5}, "mean_interband_ε2_from_800_to_2500_nm": 50}, "structure": {"cell": {"a": 5.015, "b": 5.879, "c": 5.168}, "sites": [["Y", "1a", 0, 0, 0], ["Au", "1b", 0, 0.5, 0.0021], ["Au", "1c", 0.5, 0, 0.6807], ["Au", "2g", 0, 0.2584, 0.5007], ["Au", "2h", 0.5, 0.2504, 0.1859], ["In", "1d", 0.5, 0.5, 0.6914]], "relaxed_in": "r²SCAN", "starting_structure": "a calculated one from the Open Quantum Materials Database"}, "ground_state": {"method": "r²SCAN", "program": "dft", "energy_above_hull_meV_per_atom": 41, "magnetic_order": "none"}, "notes_on_the_results": {"notes": ["The free electrons' plasma energy is 5.22 eV (5.6 along a, 5.1 along b and 5.0 along c). The plasmon is given for light polarised along a, where the crystal conducts best. That polarisation's ε₁ first rises through zero at 10.34 eV, but with an ε₂ of 2.1 that is too damped to count as a plasmon. With such a loss a zero counts only if its width is under a fifth of its energy, and this one's width is 8.83 eV. That polarisation has no plasmon up to 23 eV.", "For light polarised along a, the ε₂ of the transitions between bands is already over 1 at 0.3 eV, the lowest energy that is looked at, so no onset is given.", "At 633 nm, depending on the polarisation, it reflects 66% along a, 74% along b and 67% along c, a contrast of 7 points by the unrounded values.", "The absorption of a small sphere of it in water has no strong, clear peak between 0.5 and 5 eV, but rises to 70 μm² per μm³ by 5 eV. The sphere's plasmon needs ε₁ near −3.5 and a small ε₂.", "From 4.86 eV to 5.32 eV, ε₁ is negative for one polarisation and positive for another, and that is the widest of several such stretches. But to count as hyperbolic it has to be larger in size than ε₂ in both, and no such range is 0.05 eV wide. Within that stretch it comes nearest at 5.12 eV, where ε is −0.92 + 6.3i along a, 0.50 + 5.9i along b and −1.4 + 6.2i along c.", "The remaining notes are on the crystal's structure and ground state.", "Another structure of this formula, one from Alexandria in space group C2/m, lies 12 meV per atom below the crystal."]}, "run_times": {"this_property": ["r²SCAN single point with independent-particle optics (8 atoms, 360 k-points, 180-point k-mesh for the optics, 121 bands, k·p interpolation between the k-points): 3.2 min on 4 vCPUs (Intel Xeon)."]}}